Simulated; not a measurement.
{"material": "SrSnO₃/Sr₀.₅Pb₀.₅HfO₃ on PrScO₃(001)", "family": "junctions of perovskite oxides", "design": {"substrate": "PrScO3", "face": "001", "first": "SrSnO3", "second": "Sr0.5Pb0.5HfO3"}, "junction": "SrSnO₃/Sr₀.₅Pb₀.₅HfO₃ on PrScO₃(001)", "structure": "perovskite", "substrate": "PrScO₃", "face": "(001)", "method": {"program": "dft", "version": "0.2.0 for most permittivities and relaxations of superlattices", "settings": "PAW at 520 eV. Each layer is relaxed in r²SCAN as a strained bulk crystal. Its band edges are those of a dielectric-dependent hybrid, which is PBE0 with its share of exact exchange set once to the inverse of the layer's electronic permittivity in r²SCAN. r²SCAN adds the shifts from a finer k-mesh and from spin–orbit coupling. The potentials at the atoms of an r²SCAN superlattice line up the two layers, whose middles are held while the interfaces relax, and the barriers are the mean of its two interfaces'."}, "check_against_measurements": {"summary": "The barrier for holes was compared with five measured junctions (Schafranek et al., 2011; Treske et al., 2015; Baniecki et al., 2017; Kim et al., 2019; Hoffmann et al., 2026), which are too few for a verdict. Two of the five are photoemission values that their authors think 0.3 and 0.4 eV too small, and two more junctions were left out since laboratories disagree. Its mean error was 0.58 eV in a value, more than the measured values' mean size of 0.34 eV, and 0.43 eV in a change between two junctions, which beats predicting no change (0.73 eV) only through one of the five. Two barriers calculated as 1.1 eV were measured as 0.16 and 0.30 eV, and one calculated as −0.54 eV as 0.15 eV. HSE06, which hadn't been chosen beforehand, did better on the same five, with 0.37 eV in a value and 0.16 eV in a change. The barrier for electrons did worse than predicting no change, with a mean error of 1.2 eV on six junctions, whose values were derived from valence offsets and gaps, or from tunnelling fits that their authors call underestimates (Kim et al., 2017 and 2019; Cho et al., 2021). Alloys and the gaps are unchecked.", "properties": {"barrier for holes": {"bar": "missed, with too few cases, an error in a change of 0.43 eV, against a bar of 0.35 and 0.73 for predicting no change, and an error in a value of 0.58 eV, against a bar of 0.17", "least_change_taken_as_resolved": "0.75 eV"}}, "failed": {"barrier for electrons": "an error in a change of 0.83 eV, against a bar of 0.13 and 0.27 for predicting no change"}}, "warnings": "An alloy is one small ordered cell, the interfaces are undoped, and the atoms don't vibrate. Whether a layer could be grown, or would relax its strain, separate or take another structure, is untested. Each bulk layer keeps a centre of inversion, so a ferroelectric is calculated unpolarised. The superlattice's free planes can polarise. In five junctions with a titanate, barring their moves in the plane changed the r²SCAN line-up by up to 0.05 eV. Relaxed in the DFT code's r²SCAN, eleven alloys' lattice constants lay from 0.1% below to 0.8% above the interpolated ones, so an alloy's strains can be out by that much. Two B cations in equal amounts are in rock-salt order, whose gap may be far from a random alloy's. The layers share an AO plane at one interface and a BO₂ plane at the other, and the barriers are the mean of the two. Those planes leave no charge even where the cations' valences differ, so any electron gas is left out.", "definitions": "The barrier for electrons is the second layer's conduction edge less the first's, and that for holes is the first's valence edge less the second's. Of the four methods, the last is the result, and the only one that the check against measurements speaks of. The substrate only sets the lattice in the plane. Strain is positive under tension, against a lattice that in an alloy is interpolated linearly between calculated ones.", "barriers_from_the_first_layer_into_the_second_eV": {"r²SCAN": {"electrons": 1.908, "holes": -0.814}, "HSE06": {"electrons": 1.999, "holes": -1.191}, "dielectric-dependent hybrid": {"electrons": 1.889, "holes": -1.447}, "that hybrid with spin–orbit coupling": {"electrons": 1.27, "holes": -1.455}}, "calculated_alignment": "staggered (type II)", "layers": [{"material": "SrSnO₃", "is_an_ordered_model_of_an_alloy": false, "strains_along_the_cell_vectors_in_the_plane_percent": [-0.26, -0.26], "principal_strains_in_the_plane_percent": [-0.26, -0.26], "strain_along_the_growth_percent": 0.15, "mean_bonds_A": {"Sn–O": 2.058}, "mean_B_O_B_angles_degrees": {"in the plane": 158.0, "across the plane": 158.5}, "electronic_permittivity_r2scan": 3.97, "share_of_exact_exchange": 0.252, "orbitals_of_the_edges_r2scan": {"valence": {"O 2p": 0.992, "Sr 4p": 0.006}, "conduction": {"O 2s": 0.238, "O 2p": 0.206, "Sn 5s": 0.457, "Sr 4s": 0.008, "Sr 5s": 0.092}}, "gap_eV": {"r²SCAN": 2.667, "HSE06": 3.582, "dielectric-dependent hybrid": 4.326, "that hybrid with spin–orbit coupling": 4.331}, "structure_before_relaxing_A": {"symbols": ["O", "O", "O", "O", "O", "O", "O", "O", "O", "O", "O", "O", "Sn", "Sn", "Sn", "Sn", "Sr", "Sr", "Sr", "Sr"], "cell": [[5.708, 0.0, 0.0], [0.0, 5.708, 0.0], [0.0, 0.0, 8.106755]], "positions": [[1.2843, 1.5697, -0.202657], [4.1383, 1.2843, 0.202657], [1.5697, 4.4237, -0.202657], [4.4237, 4.1383, 0.202657], [0.285416, 0.0, 2.026689], [2.568584, 2.854, 2.026689], [1.2843, 1.5697, 4.256035], [4.1383, 1.2843, 3.85072], [1.5697, 4.4237, 4.256035], [4.4237, 4.1383, 3.85072], [-0.285416, 0.0, 6.080067], [3.139416, 2.854, 6.080067], [0.0, 0.0, 0.0], [2.854, 2.854, 0.0], [0.0, 0.0, 4.053378], [2.854, 2.854, 4.053378], [2.854, 0.0, 2.026689], [0.0, 2.854, 2.026689], [2.854, 0.0, 6.080067], [0.0, 2.854, 6.080067]]}, "structure_after_relaxing_A": {"symbols": ["O", "O", "O", "O", "O", "O", "O", "O", "O", "O", "O", "O", "Sn", "Sn", "Sn", "Sn", "Sr", "Sr", "Sr", "Sr"], "cell": [[5.708, 0.0, 0.0], [0.0, 5.708, 0.0], [0.0, 0.0, 8.106422]], "positions": [[1.233996, 1.618288, 7.82329], [4.087996, 1.235712, 0.283132], [1.620004, 4.472288, 7.82329], [4.474004, 4.089712, 0.283132], [0.377557, 0.073893, 2.026605], [2.476443, 2.927893, 2.026605], [1.233996, 1.618288, 4.336343], [4.087996, 1.235712, 3.770079], [1.620004, 4.472288, 4.336343], [4.474004, 4.089712, 3.770079], [5.330443, -0.073893, 6.079816], [3.231557, 2.780107, 6.079816], [0.0, 0.0, -0.0], [2.854, 2.854, -0.0], [0.0, 0.0, 4.053211], [2.854, 2.854, 4.053211], [2.884864, -0.151846, 2.026605], [-0.030864, 2.702154, 2.026605], [2.823136, 0.151846, 6.079816], [0.030864, 3.005846, 6.079816]]}}, {"material": "Sr₀.₅Pb₀.₅HfO₃", "is_an_ordered_model_of_an_alloy": true, "strains_along_the_cell_vectors_in_the_plane_percent": [-1.54, -1.54], "principal_strains_in_the_plane_percent": [-1.54, -1.54], "strain_along_the_growth_percent": 1.26, "mean_bonds_A": {"Hf–O": 2.076}, "mean_B_O_B_angles_degrees": {"in the plane": 156.1, "across the plane": 161.5}, "electronic_permittivity_r2scan": 4.88, "share_of_exact_exchange": 0.205, "orbitals_of_the_edges_r2scan": {"valence": {"O 2p": 0.753, "Pb 6s": 0.239}, "conduction": {"O 2s": 0.081, "O 2p": 0.139, "Hf 6s": 0.006, "Hf 5d": 0.107, "Pb 6p": 0.656}}, "gap_eV": {"r²SCAN": 3.762, "HSE06": 4.39, "dielectric-dependent hybrid": 4.768, "that hybrid with spin–orbit coupling": 4.147}, "structure_before_relaxing_A": {"symbols": ["O", "O", "O", "O", "O", "O", "O", "O", "O", "O", "O", "O", "Hf", "Hf", "Hf", "Hf", "Sr", "Pb", "Sr", "Pb"], "cell": [[5.708, 0.0, 0.0], [0.0, 5.708, 0.0], [0.0, 0.0, 8.274457]], "positions": [[1.2843, 1.5697, -0.206866], [4.1383, 1.2843, 0.206866], [1.5697, 4.4237, -0.206866], [4.4237, 4.1383, 0.206866], [0.285393, 0.0, 2.068614], [2.568607, 2.854, 2.068614], [1.2843, 1.5697, 4.344095], [4.1383, 1.2843, 3.930362], [1.5697, 4.4237, 4.344095], [4.4237, 4.1383, 3.930362], [-0.285393, 0.0, 6.205843], [3.139393, 2.854, 6.205843], [0.0, 0.0, 0.0], [2.854, 2.854, 0.0], [0.0, 0.0, 4.137229], [2.854, 2.854, 4.137229], [2.854, 0.0, 2.068614], [0.0, 2.854, 2.068614], [2.854, 0.0, 6.205843], [0.0, 2.854, 6.205843]]}, "structure_after_relaxing_A": {"symbols": ["O", "O", "O", "O", "O", "O", "O", "O", "O", "O", "O", "O", "Hf", "Hf", "Hf", "Hf", "Sr", "Pb", "Sr", "Pb"], "cell": [[5.708, 0.0, 0.0], [0.0, 5.708, 0.0], [0.0, 0.0, 8.301039]], "positions": [[1.20711, 1.648059, 8.001431], [4.016927, 1.164968, 0.198971], [1.691073, 4.543032, 8.102068], [4.50089, 4.059941, 0.299608], [0.328747, 0.087897, 2.07526], [2.517386, 2.876053, 2.07526], [1.20711, 1.648059, 4.450127], [4.016927, 1.164968, 3.951549], [1.691073, 4.543032, 4.34949], [4.50089, 4.059941, 3.850912], [5.379253, -0.087897, 6.225779], [3.190614, 2.831947, 6.225779], [0.0, 0.0, -0.0], [2.854, 2.854, -0.0], [0.0, 0.0, 4.150519], [2.854, 2.854, 4.150519], [2.879455, -0.130079, 2.07526], [0.003742, 2.758889, 2.07526], [2.828545, 0.130079, 6.225779], [-0.003742, 2.949111, 6.225779]]}}], "superlattice": {"thicknesses_A": {"Sr₀.₅Pb₀.₅HfO₃": 22.8, "SrSnO₃": 26.3}, "atoms_held": [1, 3, 6, 8, 11, 14, 17, 20, 23, 26, 29, 31, 34, 36, 39, 42, 45, 48, 51, 53, 56, 59, 63, 66, 70, 73, 76, 79, 82, 85, 89, 92, 95, 98, 102, 105, 108, 111, 115, 118], "structure_before_relaxing_A": {"symbols": ["O", "O", "O", "O", "O", "O", "O", "O", "O", "O", "O", "O", "O", "O", "O", "O", "O", "O", "O", "O", "O", "O", "O", "O", "O", "O", "O", "O", "O", "O", "O", "O", "O", "Hf", "Hf", "Hf", "Hf", "Hf", "Hf", "Hf", "Hf", "Hf", "Hf", "Hf", "Sr", "Sr", "Sr", "Pb", "Pb", "Pb", "Sr", "Sr", "Pb", "Pb", "Pb", "O", "O", "O", "O", "O", "O", "O", "O", "O", "O", "O", "O", "O", "O", "O", "O", "O", "O", "O", "O", "O", "O", "O", "O", "O", "O", "O", "O", "O", "O", "O", "O", "O", "O", "O", "O", "O", "O", "O", "Sn", "Sn", "Sn", "Sn", "Sn", "Sn", "Sn", "Sn", "Sn", "Sn", "Sn", "Sn", "Sn", "Sr", "Sr", "Sr", "Sr", "Sr", "Sr", "Sr", "Sr", "Sr", "Sr", "Sr", "Sr", "Sr"], "cell": [[5.708, 0.0, 0.0], [0.0, 5.708, 0.0], [0.0, 0.0, 49.173729]], "positions": [[1.20711, 1.648059, 48.874121], [1.20711, 1.648059, 8.001431], [1.20711, 1.648059, 16.30247], [4.016927, 1.164968, 8.50001], [4.016927, 1.164968, 16.801049], [1.691073, 4.543032, 48.974758], [1.691073, 4.543032, 8.102068], [1.691073, 4.543032, 16.403107], [4.50089, 4.059941, 8.600647], [4.50089, 4.059941, 16.901686], [0.328747, 0.087897, 2.07526], [0.328747, 0.087897, 10.376299], [0.328747, 0.087897, 18.677338], [2.517386, 2.876053, 2.07526], [2.517386, 2.876053, 10.376299], [2.517386, 2.876053, 18.677338], [1.20711, 1.648059, 4.450127], [1.20711, 1.648059, 12.751166], [1.20711, 1.648059, 21.052205], [4.016927, 1.164968, 3.951549], [4.016927, 1.164968, 12.252588], [4.016927, 1.164968, 20.553627], [1.691073, 4.543032, 4.34949], [1.691073, 4.543032, 12.650529], [1.691073, 4.543032, 20.951568], [4.50089, 4.059941, 3.850912], [4.50089, 4.059941, 12.151951], [4.50089, 4.059941, 20.45299], [5.379253, 5.620103, 6.225779], [5.379253, 5.620103, 14.526818], [3.190614, 2.831947, 6.225779], [3.190614, 2.831947, 14.526818], [3.190614, 2.831947, 22.827857], [0.0, 0.0, 0.0], [0.0, 0.0, 8.301039], [0.0, 0.0, 16.602078], [2.854, 2.854, 8.301039], [2.854, 2.854, 16.602078], [0.0, 0.0, 4.150519], [0.0, 0.0, 12.451558], [0.0, 0.0, 20.752597], [2.854, 2.854, 4.150519], [2.854, 2.854, 12.451558], [2.854, 2.854, 20.752597], [2.879455, 5.577921, 2.07526], [2.879455, 5.577921, 10.376299], [2.879455, 5.577921, 18.677338], [0.003742, 2.758889, 2.07526], [0.003742, 2.758889, 10.376299], [0.003742, 2.758889, 18.677338], [2.828545, 0.130079, 6.225779], [2.828545, 0.130079, 14.526818], [5.704258, 2.949111, 6.225779], [5.704258, 2.949111, 14.526818], [5.704258, 2.949111, 22.827857], [1.233996, 1.618288, 24.571331], [1.233996, 1.618288, 32.677753], [1.233996, 1.618288, 40.784175], [4.087996, 1.235712, 25.137595], [4.087996, 1.235712, 33.244017], [4.087996, 1.235712, 41.350439], [4.087996, 1.235712, 0.283132], [1.620004, 4.472288, 24.571331], [1.620004, 4.472288, 32.677753], [1.620004, 4.472288, 40.784175], [4.474004, 4.089712, 25.137595], [4.474004, 4.089712, 33.244017], [4.474004, 4.089712, 41.350439], [4.474004, 4.089712, 0.283132], [0.377557, 0.073893, 26.881068], [0.377557, 0.073893, 34.98749], [0.377557, 0.073893, 43.093912], [2.476443, 2.927893, 26.881068], [2.476443, 2.927893, 34.98749], [2.476443, 2.927893, 43.093912], [1.233996, 1.618288, 29.190806], [1.233996, 1.618288, 37.297228], [1.233996, 1.618288, 45.40365], [4.087996, 1.235712, 28.624542], [4.087996, 1.235712, 36.730964], [4.087996, 1.235712, 44.837386], [1.620004, 4.472288, 29.190806], [1.620004, 4.472288, 37.297228], [1.620004, 4.472288, 45.40365], [4.474004, 4.089712, 28.624542], [4.474004, 4.089712, 36.730964], [4.474004, 4.089712, 44.837386], [5.330443, 5.634107, 22.827857], [5.330443, 5.634107, 30.934279], [5.330443, 5.634107, 39.040701], [5.330443, 5.634107, 47.147123], [3.231557, 2.780107, 30.934279], [3.231557, 2.780107, 39.040701], [3.231557, 2.780107, 47.147123], [0.0, 0.0, 24.854463], [0.0, 0.0, 32.960885], [0.0, 0.0, 41.067307], [2.854, 2.854, 24.854463], [2.854, 2.854, 32.960885], [2.854, 2.854, 41.067307], [2.854, 2.854, 0.0], [0.0, 0.0, 28.907674], [0.0, 0.0, 37.014096], [0.0, 0.0, 45.120518], [2.854, 2.854, 28.907674], [2.854, 2.854, 37.014096], [2.854, 2.854, 45.120518], [2.884864, 5.556154, 26.881068], [2.884864, 5.556154, 34.98749], [2.884864, 5.556154, 43.093912], [5.677136, 2.702154, 26.881068], [5.677136, 2.702154, 34.98749], [5.677136, 2.702154, 43.093912], [2.823136, 0.151846, 22.827857], [2.823136, 0.151846, 30.934279], [2.823136, 0.151846, 39.040701], [2.823136, 0.151846, 47.147123], [0.030864, 3.005846, 30.934279], [0.030864, 3.005846, 39.040701], [0.030864, 3.005846, 47.147123]]}, "structure_after_relaxing_A": {"symbols": ["O", "O", "O", "O", "O", "O", "O", "O", "O", "O", "O", "O", "O", "O", "O", "O", "O", "O", "O", "O", "O", "O", "O", "O", "O", "O", "O", "O", "O", "O", "O", "O", "O", "Hf", "Hf", "Hf", "Hf", "Hf", "Hf", "Hf", "Hf", "Hf", "Hf", "Hf", "Sr", "Sr", "Sr", "Pb", "Pb", "Pb", "Sr", "Sr", "Pb", "Pb", "Pb", "O", "O", "O", "O", "O", "O", "O", "O", "O", "O", "O", "O", "O", "O", "O", "O", "O", "O", "O", "O", "O", "O", "O", "O", "O", "O", "O", "O", "O", "O", "O", "O", "O", "O", "O", "O", "O", "O", "O", "Sn", "Sn", "Sn", "Sn", "Sn", "Sn", "Sn", "Sn", "Sn", "Sn", "Sn", "Sn", "Sn", "Sr", "Sr", "Sr", "Sr", "Sr", "Sr", "Sr", "Sr", "Sr", "Sr", "Sr", "Sr", "Sr"], "cell": [[5.708, 0.0, 0.0], [0.0, 5.708, 0.0], [0.0, 0.0, 49.173729]], "positions": [[1.246156, 1.620513, 48.891935], [1.20711, 1.648059, 8.001431], [1.209386, 1.648146, 16.303627], [4.016927, 1.164968, 8.50001], [4.01876, 1.169971, 16.802247], [1.625567, 4.47241, 48.94434], [1.691073, 4.543032, 8.102068], [1.689018, 4.544186, 16.399165], [4.50089, 4.059941, 8.600647], [4.49842, 4.06471, 16.898265], [0.333501, 0.055772, 2.083607], [0.328747, 0.087897, 10.376299], [0.328963, 0.081115, 18.676923], [2.506121, 2.903807, 2.074858], [2.517386, 2.876053, 10.376299], [2.517611, 2.887807, 18.677071], [1.20413, 1.652939, 4.442498], [1.20711, 1.648059, 12.751166], [1.206785, 1.654709, 21.027464], [4.014416, 1.164956, 3.941737], [4.016927, 1.164968, 12.252588], [4.020119, 1.173229, 20.536767], [1.690951, 4.544844, 4.360041], [1.691073, 4.543032, 12.650529], [1.691474, 4.548418, 20.95297], [4.501912, 4.059821, 3.86056], [4.50089, 4.059941, 12.151951], [4.49693, 4.069473, 20.451975], [5.378511, 5.630246, 6.227162], [5.379253, 5.620103, 14.526818], [3.189173, 2.825792, 6.221802], [3.190614, 2.831947, 14.526818], [3.186459, 2.806036, 22.821442], [0.003477, 0.018794, 0.022548], [0.0, 0.0, 8.301039], [-0.000359, 0.002451, 16.600922], [2.854, 2.854, 8.301039], [2.85353, 2.857249, 16.60122], [-0.000233, 0.00162, 4.154553], [0.0, 0.0, 12.451558], [0.001133, 0.004719, 20.74495], [2.85252, 2.854578, 4.147923], [2.854, 2.854, 12.451558], [2.856004, 2.860089, 20.746376], [2.879116, 5.571345, 2.075986], [2.879455, 5.577921, 10.376299], [2.87874, 5.583847, 18.674304], [-0.009605, 2.784863, 2.063902], [0.003742, 2.758889, 10.376299], [0.000384, 2.767729, 18.681532], [2.829246, 0.130993, 6.227534], [2.828545, 0.130079, 14.526818], [5.706319, 2.945364, 6.223013], [5.704258, 2.949111, 14.526818], [5.734196, 2.926348, 22.839979], [1.235813, 1.613126, 24.577868], [1.233996, 1.618288, 32.677753], [1.233528, 1.618166, 40.783205], [4.08261, 1.229459, 25.127744], [4.087996, 1.235712, 33.244017], [4.087521, 1.233696, 41.350364], [4.047404, 1.215655, 0.248533], [1.644584, 4.4933, 24.605191], [1.620004, 4.472288, 32.677753], [1.621037, 4.472106, 40.784272], [4.464618, 4.094435, 25.173665], [4.474004, 4.089712, 33.244017], [4.475562, 4.087891, 41.350165], [4.457352, 4.090826, 0.280212], [0.372555, 0.081654, 26.881357], [0.377557, 0.073893, 34.98749], [0.378471, 0.074226, 43.093292], [2.473025, 2.909468, 26.883913], [2.476443, 2.927893, 34.98749], [2.47716, 2.925529, 43.094229], [1.231928, 1.614799, 29.195784], [1.233996, 1.618288, 37.297228], [1.237672, 1.614844, 45.404758], [4.086139, 1.232947, 28.630874], [4.087996, 1.235712, 36.730964], [4.087121, 1.231689, 44.843061], [1.618026, 4.469575, 29.187322], [1.620004, 4.472288, 37.297228], [1.621792, 4.469286, 45.40348], [4.471628, 4.086403, 28.626192], [4.474004, 4.089712, 36.730964], [4.477191, 4.084395, 44.834949], [5.368662, 5.668237, 22.819319], [5.329488, 5.630571, 30.935129], [5.330443, 5.634107, 39.040701], [5.363718, 5.635365, 47.143979], [3.230431, 2.78033, 30.935215], [3.231557, 2.780107, 39.040701], [3.23242, 2.79681, 47.148426], [-0.007262, -0.015804, 24.85274], [0.0, 0.0, 32.960885], [0.000436, -0.000846, 41.066977], [2.859757, 2.85576, 24.859081], [2.854, 2.854, 32.960885], [2.854312, 2.853014, 41.068001], [2.848684, 2.85294, 0.017525], [-0.002712, -0.00308, 28.908611], [0.0, 0.0, 37.014096], [0.000691, -0.003381, 45.118716], [2.851844, 2.85044, 28.909792], [2.854, 2.854, 37.014096], [2.856427, 2.851676, 45.122664], [2.879132, 5.55723, 26.884906], [2.884864, 5.556154, 34.98749], [2.885746, 5.554066, 43.095378], [5.676088, 2.694023, 26.890154], [5.677136, 2.702154, 34.98749], [5.678602, 2.699664, 43.092596], [2.824133, 0.140939, 22.817694], [2.821925, 0.149915, 30.934437], [2.823136, 0.151846, 39.040701], [2.834256, 0.143248, 47.146502], [0.029003, 3.004396, 30.936543], [0.030864, 3.005846, 39.040701], [0.033507, 3.00213, 47.136082]]}}, "run_times": ["r²SCAN relaxation of a strained layer in the DFT code, 4 runs (20 atoms): 38 to 60 s each on 16 vCPUs (AMD EPYC).", "r²SCAN bands and permittivity of a strained layer in the DFT code, 2 runs (20 atoms): 55 to 103 s each on 16 vCPUs (AMD EPYC).", "r²SCAN, HSE06, dielectric-dependent hybrid and spin–orbit levels of a strained layer in the DFT code, 2 runs (20 atoms): 187 to 312 s each on 16 vCPUs (AMD EPYC, Intel Xeon).", "r²SCAN relaxation of the superlattice (120 atoms): 161 s on 16 vCPUs (AMD EPYC)."]}